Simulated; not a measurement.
{"material": "amorphous SiO₂/largely crystalline HfO₂ with an oxide layer of Hg, at 10.9×10¹⁴ cations/cm²", "family": "thinner and thicker dipole layers between amorphous silica and largely crystalline hafnia", "design": {"dopant": "Hg", "codopant": null, "share": 50, "cations": 12}, "added_cations_1e14_per_cm2": {"Hg": 10.88}, "method": "Learned potentials made this structure. NEP89 quenched the two films, and PET-MAD relaxed them, and then, with every mass set to 25 u, melted the middle of the stack at 5000 K, held it at 3200 K for 4.5 ps, cooled it to 1400 K in 9 ps and then to 100 K, and relaxed it. r²SCAN at 500 eV (PAW, Γ point, dipole correction) then relaxed it for up to 12 steps, towards 0.12 eV/Å. Atoms tagged 0 stayed where the potentials put them, and those tagged 2 moved as one body. The undoped stacks' and crystalline oxides' values were calculated beforehand in the DFT code, with the same PAW files. A threshold shift is the vacuum step of a blank, which is the same stack with a layer of HfO₂, less this stack's. The blank's layer has as many cations as this one. What HSE06 adds to the blank is taken from a blank with eight. No cell was tested for whether bonds still join the silica to the hafnia.", "check_against_measurements": "At this dose the method failed its check. With La, Al and Y, mean shifts from the blank were 0.37 V off, where predicting no shift gives 0.29, though the three came out in the measured order. From the stack with no layer, which wasn't the check's zero, they were 0.20 V off. The measured values were interpolated or scaled from other doses, and the other elements and quantities are unchecked at this one. No measured shift was compared for Hg.", "limits": "There is no silicon channel, gate metal or fixed charge, and the layer was put at the interface by hand. The potentials have no explicit long-range electrostatics. PET-MAD's energies favour large dipoles more than r²SCAN's do, so it probably exaggerates differences between layers. The slab's free faces can set its gap. The melt's height is fixed by an assumed volume for each oxide, which the added thickness mostly repeats.", "note": "This is one small glass. Its step scatters from glass to glass by 0.6 to 1.2 V, depending on the layer, so only the mean of many is a prediction. A state's shares are as the DFT code divides it among the atoms, and another division would give other shares.", "zero_of_the_shifts": "The blank only adds HfO₂ to HfO₂, which should shift nothing, yet its vacuum step lies 0.41 ± 0.05 V from that of the stack with no layer, for an unknown cause. So the zero of these shifts is unsure by about that much, and those from the blank were mostly more negative than the measured ones.", "r2SCAN": {"vacuum_step_hafnia_less_silica_eV": -0.59, "slab_gap_eV": 0.285, "highest_filled_state_shares": {"O": 0.86, "Si": 0.0, "Hf": 0.04, "Hg": 0.1}, "lowest_empty_state_shares": {"O": 0.71, "Si": 0.01, "Hf": 0.02, "Hg": 0.26}, "threshold_shift_V": -1.127, "largest_force_left_eV_per_angstrom": 0.182, "dopants": {"Hg": {"effective_coordination_number": 2.79, "oxygen_bond_angstrom": 2.142, "share_of_its_oxygens_on_Si": 0.38, "share_of_its_oxygens_on_Hf": 0.52}}, "Si_O_Si_bridges": 43, "oxygens_on_one_Si": 10, "O_O_bonds": 0}, "structure_from_the_learned_potentials": {"cell_angstrom": [10.5, 10.5, 30.0], "elements": "O O Si O O O O O O Si Si Si Si O O Si O Si O O O Si Si O O Si O O Si O O O O Si O Si Si O O Si O O O O O O O O Si O O O Si O O O O Si Si Si Si O Si Si O O O O O Si O O Hf O O Hf O Hf Hf O O O Hf Hf O O Hf O Hf O Hf O O O Hf O Hf O O O O O Hf O O O O O O O O O O O O O O O O Hf O O Hf Hf O O O Hf O O Hf Hf O O O Hf O O Hf Hf O Hf Hf Hf O O Hg Hg Hg O O Hg Hg O Hg O O Hg Hg O Hg Hg O O Hg O Hg O", "tags": "110010010100100011101110111010101001111001101001011001010110000100111010212121212121211122222212111112212222111211112111111211222211222212212122111111111111111111111111", "positions_angstrom": [[7.065, 9.15, 14.759], [4.301, 8.554, 9.77], [0.344, 5.976, 6.082], [9.718, 9.804, 5.271], [7.844, 8.402, 11.169], [4.152, 6.838, 7.769], [7.251, 0.693, 5.155], [9.32, 4.578, 10.721], [0.529, 8.757, 7.389], [6.866, 9.71, 11.245], [0.458, 9.596, 8.762], [3.5, 6.407, 6.342], [5.616, 9.066, 13.968], [6.832, 5.11, 6.632], [0.654, 3.058, 7.814], [5.507, 4.121, 6.501], [6.737, 10.238, 9.686], [9.449, 8.333, 11.001], [7.383, 5.307, 8.911], [6.113, 8.684, 7.775], [1.858, 2.466, 9.955], [6.264, 4.094, 9.25], [10.467, 5.576, 11.238], [4.323, 5.068, 5.885], [8.929, 7.07, 14.651], [10.178, 7.308, 13.665], [1.417, 4.924, 10.923], [5.189, 3.599, 8.009], [0.579, 2.076, 9.085], [5.562, 2.706, 5.629], [10.451, 5.906, 12.85], [8.28, 10.356, 7.358], [8.385, 2.814, 12.232], [6.818, 10.139, 8.042], [4.544, 0.043, 5.239], [1.879, 3.382, 11.286], [4.931, 3.838, 11.959], [5.778, 2.524, 12.373], [9.738, 9.405, 9.819], [5.759, 1.071, 5.792], [3.595, 9.379, 7.389], [5.69, 9.22, 12.298], [5.36, 4.498, 10.518], [9.48, 6.137, 7.012], [3.391, 3.385, 11.797], [8.721, 3.647, 7.362], [3.735, 7.748, 5.38], [3.183, 0.061, 11.2], [0.486, 8.895, 5.755], [9.719, 2.127, 9.945], [10.103, 6.946, 10.462], [1.92, 6.02, 6.56], [4.563, 8.34, 8.193], [7.304, 1.795, 14.429], [1.916, 9.595, 5.31], [7.286, 2.948, 9.81], [0.292, 7.362, 5.186], [2.981, 9.076, 10.648], [7.21, 1.859, 12.852], [8.717, 0.44, 5.887], [3.476, 9.358, 5.761], [0.119, 4.393, 5.604], [10.071, 3.192, 6.598], [8.67, 3.102, 10.667], [9.642, 1.796, 5.885], [0.574, 0.648, 8.385], [1.745, 9.08, 9.589], [6.436, 8.391, 20.474], [7.485, 0.467, 12.051], [8.234, 5.179, 7.499], [10.01, 8.491, 12.541], [5.866, 0.78, 7.388], [6.636, 5.881, 23.318], [0.92, 7.756, 14.666], [4.887, 6.994, 23.027], [6.843, 6.851, 19.245], [6.634, 4.508, 24.79], [4.888, 4.343, 20.637], [1.388, 3.217, 24.418], [4.904, 5.901, 19.196], [3.138, 4.508, 24.789], [10.139, 8.333, 21.137], [8.387, 8.467, 24.414], [3.155, 1.681, 19.489], [1.389, 9.722, 22.832], [1.533, 0.306, 19.197], [8.389, 4.203, 20.672], [10.101, 3.183, 20.841], [3.135, 5.881, 23.316], [3.136, 9.758, 24.79], [10.137, 0.634, 23.314], [10.136, 4.51, 24.791], [3.137, 2.067, 24.845], [6.637, 7.317, 24.843], [1.345, 9.533, 20.68], [1.388, 4.472, 22.834], [10.139, 6.94, 19.702], [8.492, 5.621, 19.177], [6.678, 5.639, 21.121], [8.254, 0.409, 19.149], [2.898, 4.706, 16.371], [8.385, 4.472, 22.836], [8.387, 3.217, 24.418], [3.336, 7.63, 17.401], [10.137, 2.069, 24.842], [3.136, 7.317, 24.841], [4.887, 1.746, 23.028], [10.137, 7.32, 24.842], [3.322, 8.389, 20.485], [1.206, 8.111, 19.153], [8.565, 8.139, 19.184], [8.385, 9.722, 22.83], [6.656, 3.097, 20.842], [3.139, 0.386, 21.211], [6.845, 5.009, 15.464], [1.294, 5.618, 19.185], [8.386, 6.997, 23.027], [3.118, 5.647, 21.116], [10.129, 2.98, 16.035], [6.572, 1.662, 19.317], [6.564, 1.552, 17.164], [4.846, 2.943, 19.092], [7.071, 7.138, 15.39], [6.636, 0.631, 23.318], [3.161, 1.191, 17.334], [3.166, 3.129, 20.983], [10.136, 9.76, 24.784], [1.388, 8.467, 24.414], [4.886, 9.719, 22.833], [1.388, 1.749, 23.027], [8.436, 9.594, 20.66], [1.386, 4.183, 20.66], [4.888, 4.47, 22.832], [6.637, 2.067, 24.844], [6.637, 9.758, 24.789], [4.887, 8.465, 24.417], [4.894, 0.335, 19.215], [8.386, 1.748, 23.027], [3.136, 0.632, 23.318], [2.958, 6.835, 19.238], [1.386, 6.997, 23.026], [4.899, 9.628, 20.782], [10.136, 5.882, 23.318], [4.888, 3.216, 24.416], [10.13, 5.636, 21.239], [10.131, 0.28, 21.196], [4.823, 4.797, 15.813], [0.064, 2.978, 14.094], [8.124, 0.459, 16.064], [0.832, 2.713, 12.293], [5.384, 7.452, 14.307], [3.901, 6.586, 12.41], [3.24, 9.629, 17.19], [4.506, 9.998, 14.628], [10.146, 1.641, 19.076], [2.645, 7.979, 11.799], [6.649, 0.383, 21.184], [4.996, 1.711, 15.775], [1.99, 6.3, 15.602], [4.997, 5.014, 13.059], [7.752, 3.881, 16.967], [10.242, 9.414, 15.95], [3.307, 2.142, 14.65], [1.586, 2.92, 19.027], [3.263, 0.855, 13.052], [8.178, 3.041, 18.798], [1.544, 2.265, 16.556], [6.741, 7.256, 17.285]]}, "structure_after_r2SCAN": {"cell_angstrom": [10.5, 10.5, 30.0], "elements": "O O Si O O O O O O Si Si Si Si O O Si O Si O O O Si Si O O Si O O Si O O O O Si O Si Si O O Si O O O O O O O O Si O O O Si O O O O Si Si Si Si O Si Si O O O O O Si O O Hf O O Hf O Hf Hf O O O Hf Hf O O Hf O Hf O Hf O O O Hf O Hf O O O O O Hf O O O O O O O O O O O O O O O O Hf O O Hf Hf O O O Hf O O Hf Hf O O O Hf O O Hf Hf O Hf Hf Hf O O Hg Hg Hg O O Hg Hg O Hg O O Hg Hg O Hg Hg O O Hg O Hg O", "tags": "110010010100100011101110111010101001111001101001011001010110000100111010212121212121211122222212111112212222111211112111111211222211222212212122111111111111111111111111", "positions_angstrom": [[7.246, 9.216, 14.503], [4.293, 8.566, 9.765], [0.344, 5.976, 6.082], [9.718, 9.804, 5.271], [7.892, 8.43, 11.218], [4.152, 6.838, 7.769], [7.251, 0.693, 5.155], [9.289, 4.613, 10.735], [0.529, 8.757, 7.389], [6.9, 9.724, 11.206], [0.458, 9.596, 8.762], [3.5, 6.407, 6.342], [5.748, 9.061, 13.84], [6.832, 5.11, 6.632], [0.654, 3.058, 7.814], [5.507, 4.121, 6.501], [6.762, 10.25, 9.674], [9.48, 8.355, 10.935], [7.387, 5.319, 8.91], [6.113, 8.684, 7.775], [1.903, 2.43, 9.926], [6.269, 4.106, 9.221], [10.495, 5.604, 11.096], [4.323, 5.068, 5.885], [9.288, 7.16, 14.564], [10.47, 7.355, 13.496], [1.405, 4.953, 10.631], [5.189, 3.599, 8.009], [0.59, 2.074, 9.077], [5.562, 2.706, 5.629], [10.656, 5.944, 12.694], [8.28, 10.356, 7.358], [8.312, 2.848, 12.232], [6.818, 10.139, 8.042], [4.544, 0.043, 5.239], [1.864, 3.466, 11.158], [4.889, 3.889, 11.881], [5.671, 2.502, 12.195], [9.695, 9.435, 9.76], [5.759, 1.071, 5.792], [3.595, 9.379, 7.389], [5.682, 9.244, 12.184], [5.323, 4.525, 10.454], [9.48, 6.137, 7.012], [3.322, 3.52, 11.809], [8.721, 3.647, 7.362], [3.735, 7.748, 5.38], [3.151, 0.071, 11.171], [0.486, 8.895, 5.755], [9.741, 2.16, 9.963], [10.062, 6.964, 10.345], [1.92, 6.02, 6.56], [4.563, 8.34, 8.193], [7.039, 1.85, 14.341], [1.916, 9.595, 5.31], [7.289, 2.966, 9.804], [0.292, 7.362, 5.186], [2.977, 9.071, 10.636], [7.09, 1.904, 12.727], [8.717, 0.44, 5.887], [3.476, 9.358, 5.761], [0.119, 4.393, 5.604], [10.071, 3.192, 6.598], [8.672, 3.131, 10.662], [9.642, 1.796, 5.885], [0.574, 0.648, 8.385], [1.711, 9.059, 9.624], [6.968, 8.352, 20.135], [7.473, 0.501, 12.027], [8.234, 5.179, 7.499], [10.192, 8.54, 12.402], [5.866, 0.78, 7.388], [7.142, 5.847, 22.882], [1.291, 7.809, 14.385], [5.393, 6.961, 22.591], [7.336, 6.822, 18.91], [7.141, 4.474, 24.354], [5.389, 4.313, 20.233], [1.894, 3.184, 23.982], [5.403, 5.847, 18.786], [3.644, 4.474, 24.353], [10.653, 8.297, 20.701], [8.893, 8.434, 23.978], [3.702, 1.626, 19.104], [1.896, 9.689, 22.395], [2.113, 0.268, 18.658], [8.896, 4.168, 20.272], [10.614, 3.132, 20.316], [3.642, 5.847, 22.879], [3.642, 9.724, 24.354], [10.643, 0.601, 22.878], [10.643, 4.477, 24.355], [3.643, 2.034, 24.409], [7.143, 7.283, 24.407], [1.846, 9.509, 20.238], [1.894, 4.438, 22.398], [10.639, 6.907, 19.271], [8.979, 5.58, 18.744], [7.177, 5.598, 20.685], [8.743, 0.366, 18.679], [3.284, 4.807, 16.209], [8.891, 4.439, 22.399], [8.893, 3.183, 23.982], [3.83, 7.512, 16.98], [10.643, 2.035, 24.406], [3.642, 7.283, 24.404], [5.393, 1.712, 22.591], [10.643, 7.286, 24.406], [3.837, 8.332, 20.054], [1.72, 8.073, 18.73], [9.058, 8.102, 18.77], [8.891, 9.688, 22.394], [7.148, 3.065, 20.498], [3.611, 0.333, 20.767], [7.205, 5.098, 15.22], [1.777, 5.567, 18.752], [8.892, 6.963, 22.59], [3.608, 5.596, 20.668], [10.338, 2.914, 15.978], [7.054, 1.613, 19.037], [6.921, 1.326, 16.876], [5.369, 2.9, 18.684], [7.378, 7.23, 15.147], [7.142, 0.598, 22.881], [3.836, 1.118, 16.888], [3.634, 3.078, 20.538], [10.642, 9.727, 24.348], [1.894, 8.434, 23.978], [5.392, 9.685, 22.397], [1.894, 1.715, 22.591], [8.955, 9.546, 20.24], [1.864, 4.155, 20.243], [5.394, 4.436, 22.396], [7.144, 2.033, 24.407], [7.144, 9.724, 24.353], [5.393, 8.431, 23.98], [5.386, 0.287, 18.856], [8.893, 1.714, 22.59], [3.642, 0.598, 22.882], [3.45, 6.766, 18.855], [1.892, 6.963, 22.589], [5.393, 9.545, 20.388], [10.642, 5.849, 22.882], [5.394, 3.182, 23.98], [10.631, 5.584, 20.79], [10.661, 0.253, 20.692], [5.219, 4.909, 15.678], [0.218, 3.009, 14.052], [8.599, 0.442, 15.971], [0.765, 2.896, 12.17], [5.569, 7.456, 14.178], [3.981, 6.616, 12.381], [3.779, 9.509, 16.828], [4.65, 10.003, 14.513], [10.657, 1.574, 18.591], [2.689, 7.989, 11.806], [7.177, 0.346, 20.744], [5.362, 1.614, 15.601], [2.361, 6.381, 15.36], [5.086, 5.024, 13.004], [8.188, 4.011, 16.696], [10.757, 9.594, 15.492], [3.705, 2.248, 14.523], [2.153, 2.89, 18.5], [3.377, 0.929, 12.954], [8.589, 2.99, 18.414], [2.137, 2.772, 16.249], [7.058, 7.38, 17.006]]}, "run_times": ["melt and quench of 2 cells with the learned potential PET-MAD, 64 runs (168 atoms): 2,185 to 7,542 s each on 4 vCPUs (AMD EPYC, Intel Xeon).", "r²SCAN relaxation, 117 runs (168 atoms): 182 to 1,627 s each on 16 vCPUs (AMD EPYC, Intel Xeon).", "HSE06 single point, 3 runs (168 atoms): 560 to 1,955 s each on 16 vCPUs (AMD EPYC, Intel Xeon)."]}